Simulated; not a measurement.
{"formula": "Pr2Ti3O8Cl2", "space_group": "Pbcn", "property": "orbital make-up of the electronic states", "method": {"name": "r²SCAN, with Löwdin's projections of the states", "program": "our DFT code", "known_error": "In our tests on 61 crystals, our DFT code and VASP agreed within 0.05 eV on a centre and 1 point on a share nine times in ten, but another choice of orbitals often changes a share by 10 to 60% of itself, and typically moves a centre by 0.1 eV, or by 0.3 for an early metal's d and 0.7 for a metal's p."}, "notes": ["Our DFT code projects the states on free atoms' orbitals, made orthogonal by Löwdin's method, and our own script averages over energy, so counts and shares are approximate.", "A shell's centre is the mean energy of the middle 80% of its filled states, over all its element's atoms, and its marks are the means around their 10% and 90% points. Its count includes its share of the bonds, so a formally empty shell has one too.", "What a shell has below the lowest energy that is counted, as in the 2s bands of N, O and F, is left out, so its count can be short.", "Energies are from the valence-band top, and states are counted down to −12 eV. A shell may have gaps between its marks, so its centre is a mean and needn't be a level. Weight in a distant band can pull a mark far out, and the centre too.", "The shares of the highest filled and the lowest empty state are means over any states that are degenerate with them. Those within 0.3 eV can differ, since a flatter band nearby can outweigh that state.", "The rest of the states lies in shells that aren't named, such as most elements' outer s, or in no orbital, as between the atoms. Most metals' empty p shells aren't projected on, so their neighbours' counts and shares take in part of that weight.", "The d shell of Pr is wide enough to take in part of the neighbours' states, so its weight in the filled states can be too high.", "The remaining notes are on the crystal's structure and ground state.", "Pr is calculated as trivalent, with its 4f electrons held in the core, so their moment and levels are left out. Its PAW file is pslibrary's, regenerated with an added f projector that was set by agreement with VASP.", "Pr's filled 4f level can really lie above the anions' bands, and narrow the gap greatly.", "The gap in r²SCAN is usually too narrow, unless a real 4f level lies inside it."], "structure": {"cell": {"a": 14.832, "b": 11.682, "c": 5.051}, "sites": [["Pr", "8d", 0.1613, 0.1377, 0.0218], ["Ti", "4c", 0, 0.5906, 0.25], ["Ti", "8d", 0.1625, 0.4237, 0.1283], ["O", "8d", 0.0766, 0.4552, 0.4377], ["O", "8d", 0.081, 0.3198, 0.9252], ["O", "8d", 0.2202, 0.3, 0.2482], ["O", "8d", 0.237, 0.4693, 0.8291], ["Cl", "8d", 0.0748, 0.1039, 0.5169]], "relaxed_in": "r²SCAN", "starting_structure": "a calculated one from the Materials Project"}, "values": {"filled_shells": {"Pr 5d": {"electrons_per_atom": 1.2, "centre_eV": -2.37, "lower_mark_eV": -3.5, "upper_mark_eV": -1.0}, "Ti 3d": {"electrons_per_atom": 2.0, "centre_eV": -2.81, "lower_mark_eV": -4.0, "upper_mark_eV": -1.1}, "O 2p": {"electrons_per_atom": 4.9, "centre_eV": -1.98, "lower_mark_eV": -3.7, "upper_mark_eV": -0.5}, "Cl 3p": {"electrons_per_atom": 5.4, "centre_eV": -1.5, "lower_mark_eV": -2.9, "upper_mark_eV": -0.4}}, "shares_within_0.3_eV_of_the_valence_band_top_percent": {"O 2p": 63, "Cl 3p": 33, "Ti 3d": 2, "Pr 5d": 1, "the rest": 2}, "shares_within_0.3_eV_of_the_conduction_band_bottom_percent": {"Ti 3d": 90, "O 2p": 7, "Pr 5d": 1, "the rest": 2}, "shares_of_the_highest_filled_state_percent": {"O 2p": 65, "Cl 3p": 31, "Ti 3d": 1, "Pr 5d": 1, "the rest": 2}, "shares_of_the_lowest_empty_state_percent": {"Ti 3d": 92, "O 2p": 5, "Pr 5d": 2, "the rest": 2}}, "ground_state": {"method": "r²SCAN", "program": "our DFT code", "energy_above_hull_meV_per_atom": 0, "magnetic_order_without_4f_moments": "none"}, "run_times": {"this_property": ["Our DFT code, r²SCAN single point with density of states (60 atoms, 45 k-points, 220-point k-mesh for the density of states): 2.4 min on 16 vCPUs (AMD EPYC)."]}}